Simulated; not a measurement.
{"formula": "SrTiGe2O7", "space_group": "C2", "property": "piezoelectric response", "method": {"name": "r²SCAN, from the Berry phases and stresses of strained cells, the Born charges and the vibrations at Γ, at 0 K", "program": "dft", "known_error": "In our tests of r²SCAN on three crystals like wurtzite, d₃₃ was 2 to 20% from the measured one, and a soft crystal's coefficients, or those whose electrons' and atoms' parts largely cancel, can be much further off."}, "notes": ["The coefficients are the independent ones of one domain, in Voigt's notation, with x along a and y in the plane of a and b. e is for a held strain, and d for a free crystal. Both change sign in the inverted crystal.", "The remaining notes are on the crystal's structure and ground state.", "In a wide-gap oxide of Ti, V, Nb, Ta, Mo or W, the gap in r²SCAN is typically 0 to 15% below the measured edge of absorption, by our tests."], "structure": {"cell": {"a": 7.033, "b": 8.495, "c": 4.776, "beta": 98.83}, "sites": [["Sr", "2a", 0, 0, 0], ["Ti", "2a", 0, 0.5842, 0], ["Ge", "4c", 0.2214, 0.2637, 0.4328], ["O", "2b", 0, 0.1758, 0.5], ["O", "4c", 0.1222, 0.7705, 0.2539], ["O", "4c", 0.166, 0.4348, 0.2293], ["O", "4c", 0.2027, 0.6168, 0.7837]], "relaxed_in": "r²SCAN", "starting_structure": "a calculated one from the Alexandria database"}, "values": {"largest_longitudinal_e_C_per_m2": 1.09, "largest_longitudinal_d_pC_per_N": 5.6, "largest_shear_d_pC_per_N": 10.8, "size_of_hydrostatic_d_pC_per_N": 6.0, "largest_longitudinal_g_mV_m_per_N": 40.6, "largest_thickness_coupling_k2_percent": 4.5, "largest_shear_thickness_coupling_k2_percent": 4.0, "largest_clamped_film_e31f_C_per_m2": 1.07, "largest_harvesting_figure_GPa": 7.0, "e_C_per_m2": {"e14": 0.51, "e16": 0.37, "e21": -0.32, "e22": -0.8, "e23": -0.89, "e25": -0.12, "e34": -0.68, "e36": -0.15}, "d_pC_per_N": {"d14": 5.6, "d16": 5.8, "d21": 1.1, "d22": -4.3, "d23": -2.8, "d25": 0.7, "d34": -8.5, "d36": -1.0}, "elastic_constants_GPa": {"C11": 250, "C12": 74.9, "C13": 100, "C22": 146, "C23": 101, "C33": 210, "C44": 78.9, "C55": 79.9, "C66": 53.0, "C15": 7.7, "C25": 32.2, "C35": 17.9, "C46": 11.6}}, "ground_state": {"method": "r²SCAN", "program": "dft", "energy_above_hull_meV_per_atom": 56, "magnetic_order": "none"}, "notes_on_the_results": {"notes": ["The longitudinal e is largest in size along (x, y, z) = (−0.06, 0.72, 0.69), at −1.09 C/m². Of that, −0.07 comes from the electrons with the atoms held, and −1.02 from the atoms' shifts.", "A plate's most nearly longitudinal thickness vibration has a coupling k² of up to 4.5%, with the plate's normal along (x, y, z) = (−0.16, 0.85, 0.50). Along it, the static permittivity with the cell held is 14.3, and the stiffness against stretching is 179 GPa. A shear thickness vibration's k² is up to 4.0%, with the normal along (x, y, z) = (−0.22, 0.00, 0.98). Its motion is along (x, y, z) = (0.00, 1.00, 0.00), with an e of 0.71 C/m² in size and a stiffness at zero field of 72.8 GPa. The static permittivity along that normal is 18.5.", "In a film that its substrate holds in the plane, the transverse coefficient e₃₁,f, which is the charge on its faces for a stretch in the plane, is up to 1.07 C/m² in size, with the film's normal along (x, y, z) = (−0.89, 0.39, 0.23). With that normal, e₃₁,f is −1.07 C/m² for a stretch along (x, y, z) = (0.45, 0.66, 0.60), against +0.14 for one across that. Of the −1.07, −0.09 comes from the electrons with the atoms held, and −0.98 from the atoms' shifts, to which the vibration at 76 cm⁻¹ (60% Sr and 27% O, by kinetic energy) gives −0.66. The harvesting figure e₃₁,f²/ε is up to 7.0 GPa, with the normal along (x, y, z) = (−0.88, 0.45, 0.18), where the film's relative permittivity is 18.3.", "In size, the largest longitudinal d is 5.6 pC/N, along (x, y, z) = (−0.10, 0.73, 0.68). The largest voltage coefficient g of a plate with electrodes on its faces, which is d over the free crystal's permittivity, both along its normal, is 40.6 mV m/N, along (x, y, z) = (−0.06, 0.83, 0.56). The largest shear coefficient of any cut is 10.8 pC/N in size, with the field along (x, y, z) = (−0.81, 0.00, 0.59), and the shear in the plane normal to the field. The hydrostatic coefficient, which is the polarisation that an equal pressure on all sides gives, is 6.0 pC/N in size. For a field along the polar axis, in whichever sense gives the larger result, the least of the three principal strain coefficients is −1.1 pC/N."]}, "run_times": {"this_property": ["r²SCAN DFPT Γ-point phonons, permittivity and Born charges with their ground state (11 atoms, 75 k-points, further k-points of its own for the field's response): 17 s on 16 vCPUs (AMD EPYC).", "r²SCAN single point with Berry-phase polarisation, 9 runs (11 atoms, 150 k-points): 20 to 37 s each on 4 vCPUs (Intel Xeon), summing to 4.3 min.", "Together these used 22 vCPU-minutes."]}}